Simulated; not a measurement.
{"formula": "LaSc2Pd", "space_group": "P4/mmm", "property": "optical response and colour of a metal", "method": {"name": "r²SCAN", "program": "dft", "known_error": "In our tests on 21 metals, its reflectance near 633 nm missed the measured one by 4 percentage points in the median, but by 19 to 28 in copper, TiN and AuAl₂, and in an earlier test by 38 in VN."}, "notes": ["The spectrum is that of independent particles, without local fields or spin–orbit coupling. The free electrons' damping isn't calculated, but taken as 0.1 eV. The transitions between bands are smeared by 0.1 eV, and their lifetimes, which would smooth peaks and dips, are left out.", "A reflectance is a flat surface's at normal incidence, and the colour is that of its mirror reflection in daylight. They and ε are means over polarisations. The film is free-standing and has that mean ε, and the sunlight is AM1.5G. The sphere is far smaller than the wavelength, and a value for a range is a mean over photon energy.", "These are the figures of the magnetic order that is given, and can change much with that order. The plasma energy and colour can be far off if the moments are false. r²SCAN misplaces the f levels of La, so the transitions from or to them are unreliable.", "The lowest plasmon is taken as the first energy at which ε₁ rises through zero with an ε₂ under 2, or under 5 if that zero is sharp. The strongest peak of energy loss can lie far higher. Over 8 eV ε₁ often grazes zero, so the plasmon can be many eV wide, and another zero could have counted. Its energy hasn't been tested against measurement."], "caution": "The crystal's structure or ground state is in some doubt; see the notes after the results.", "structure": {"cell": {"a": 3.406, "c": 8.219}, "sites": [["La", "1a", 0, 0, 0], ["Sc", "2h", 0.5, 0.5, 0.3114], ["Pd", "1b", 0, 0, 0.5]], "relaxed_in": "r²SCAN", "starting_structure": "a calculated one from the Alexandria database"}, "values": {"unscreened_plasma_energy_of_free_electrons_eV": 3.51, "least_unscreened_plasma_energy_over_polarisations_eV": 1.93, "polarisation_of_plasmon_and_onset": "across c", "lowest_plasmon_eV": 11.12, "interband_onset_eV": null, "reflectance_percent": {"450 nm": 61, "550 nm": 59, "633 nm": 60, "650 nm": 60}, "permittivity_at_633_nm": {"ε1": -5.9, "ε2": 20}, "interband_ε2": {"0.5 eV": 74, "0.75 eV": 66, "1 eV": 40, "1.25 eV": 31, "1.5 eV": 25, "2 eV": 20, "3 eV": 8.2, "5 eV": 9.2}, "plasmonic_quality_−ε1/ε2_at_633_nm": 0.29, "colour_CIELAB": {"L*": 82, "a*": 0, "b*": -1, "C*": 1}, "sunlight_absorbed_by_an_opaque_piece_percent": 36, "daylight_through_a_10_nm_film_percent": 24, "width_of_hyperbolic_range_eV": 0.0, "absorption_of_a_small_sphere_in_water_um2_per_um3": {"400 to 700 nm": 19, "700 to 1350 nm": 4.7}, "mean_interband_ε2_from_800_to_2500_nm": 45}, "ground_state": {"method": "r²SCAN", "program": "dft", "energy_above_hull_meV_per_atom": 85, "magnetic_order": "antiferromagnetic"}, "notes_on_the_results": {"notes": ["The free electrons' plasma energy is 3.51 eV (4.1 across c and 1.9 along c). The plasmon is given for light polarised across c, where the crystal conducts best. That polarisation's ε₁ first rises through zero at 3.55 eV, but with an ε₂ of 6.0 that is too damped to count as a plasmon. The lowest zero that is sharp, or has little loss, is the plasmon at 11.12 eV.", "Up to 8 eV, the mean ε₂ of the transitions between bands has a local peak of 9.6 at 4.9 eV. For light polarised across c, the ε₂ of the transitions between bands is already over 1 at 0.3 eV, the lowest energy that is looked at, so no onset is given. A clear window, in which it stays under 1 just above the plasmon, is looked for only where the plasmon lies under 5 eV.", "At 633 nm, depending on the polarisation, it reflects 57% across c and 64% along c, a contrast of 7 points.", "Between 0.5 and 5 eV, a small sphere of it in water absorbs with its most prominent peak at 3.32 eV, where its cross-section for each volume is 62 μm² per μm³ and ε is −2.8 + 5.1i for the polarisation that absorbs most. The sphere's plasmon needs ε₁ near −3.5 and a small ε₂.", "From 0.3 eV, the lowest energy that is looked at, to 1.63 eV, ε₁ is negative for one polarisation and positive for another, and that is the widest of several such stretches. But to count as hyperbolic it has to be larger in size than ε₂ in both, and no such range is 0.05 eV wide. Within that stretch it comes nearest at 0.48 eV, where ε is −54 + 102i across c and 32 + 60i along c.", "The remaining notes are on the crystal's structure and ground state.", "DFT often gives a metal weak moments that the real one lacks, so this one's may not be real."]}, "run_times": {"this_property": ["r²SCAN single point with independent-particle optics (4 atoms, 2,250 k-points, 83 bands, k·p interpolation between the k-points, spin-polarised): 3.3 min on 4 vCPUs (AMD EPYC)."]}}